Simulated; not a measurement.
{"formula": "SbH3C2O4F6", "space_group": "Cc", "property": "Bader charges", "method": {"name": "r²SCAN+rVV10, with Bader's analysis of the density", "program": "our DFT code", "known_error": "In our tests on over 100 crystals, our DFT code's and VASP's mean charges of an element differed by 0.01 e in the median, and by about 0.3 e at most, in perchlorates, where our DFT code's match a calculation with all the electrons."}, "notes": ["Sites are numbered by element in the order of the structure's list, and are given only where an element's atoms differ by 0.05 e or more.", "A Bader charge is not an oxidation state: in a salt it's usually smaller, and in an alloy it also counts how the atoms share the space.", "Our own script averages the atoms' charges, and gives any maximum of the density on a bond between two like atoms of a non-metal or metalloid to those atoms.", "The values leave out spin–orbit coupling.", "The remaining notes are on the crystal's structure and ground state.", "In a crystal of molecules, the gap in r²SCAN+rVV10 was typically 35 to 45% narrower than by G₀W₀ in our tests."], "values": {"mean_charges_e": {"Sb": 3.41, "H": 0.69, "C": 1.77, "O": -1.18, "F": -0.72}, "charges_of_unlike_sites_e": {"C1": 1.84, "C2": 1.7}, "mean_basin_volumes_Å3": {"Sb": 8.1, "H": 1.3, "C": 4.5, "O": 15.6, "F": 14.8}}, "structure": {"cell": {"a": 12.67, "b": 8.853, "c": 8.353, "beta": 132.27}, "sites": [["Sb", "4a", 0, 0.1426, 0], ["H", "4a", 0.1135, 0.4903, 0.0284], ["H", "4a", 0.2402, 0.1383, 0.9564], ["H", "4a", 0.3218, 0.2502, 0.6117], ["C", "4a", 0.1776, 0.3362, 0.7052], ["C", "4a", 0.2773, 0.2009, 0.7823], ["O", "4a", 0.1162, 0.3504, 0.7677], ["O", "4a", 0.1749, 0.4204, 0.574], ["O", "4a", 0.295, 0.1093, 0.9142], ["O", "4a", 0.3431, 0.1754, 0.7198], ["F", "4a", 0.0097, 0.3568, 0.0025], ["F", "4a", 0.0987, 0.1425, 0.2969], ["F", "4a", 0.1785, 0.1268, 0.0733], ["F", "4a", 0.3271, 0.3416, 0.4442], ["F", "4a", 0.3967, 0.357, 0.2028], ["F", "4a", 0.49, 0.4294, 0.9955]], "relaxed_in": "r²SCAN+rVV10", "starting_structure": "a calculated one from the Materials Project"}, "ground_state": {"method": "r²SCAN+rVV10", "program": "our DFT code", "energy_above_hull_meV_per_atom": 72, "magnetic_order": "none"}, "run_times": {"this_property": ["Our DFT code, r²SCAN+rVV10 single point with Bader charges (32 atoms, 108 k-points): 42 s on 16 vCPUs (Intel Xeon)."]}}